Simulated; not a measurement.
{"formula": "CaScIO6", "space_group": "P-31c", "property": "spin–orbit splittings at the band edges", "method": {"name": "r²SCAN with spin–orbit coupling", "program": "dft", "known_error": "In our tests on 11 semiconductors with no atom heavier than tellurium, r²SCAN's split-off energies were typically 5% under the measured ones (in Carrier and Wei, arXiv:cond-mat/0403409), while its gaps are usually too narrow, and its spin splittings have had only one test against measurement (Sakano et al., arXiv:1205.3005)."}, "notes": ["The bands, and so the gap, were made self-consistent with spin–orbit coupling, with no atom moved.", "The crystal has an inversion, which with time reversal keeps every level twofold, so no band's spins are split.", "The remaining notes are on the crystal's structure and ground state.", "The gap in r²SCAN is typically 20 to 30% too narrow, by our tests."], "values": {"r²SCAN_gap_without_the_coupling_eV": 3.54, "r²SCAN_gap_with_the_coupling_eV": 3.55, "valence_top_at": "M", "conduction_bottom_at": "Γ", "valence_spin_splitting_meV": 0, "valence_spin_splitting_coefficient_α_eV_Å": 0, "conduction_spin_splitting_meV": 0, "conduction_spin_splitting_coefficient_α_eV_Å": 0}, "structure": {"cell": {"a": 5.311, "c": 9.794}, "sites": [["Ca", "2b", 0, 0, 0], ["Sc", "2c", "1/3", "2/3", 0.25], ["I", "2d", "2/3", "1/3", 0.25], ["O", "12i", 0.0321, 0.3836, 0.6418]], "relaxed_in": "r²SCAN", "starting_structure": "a calculated one from the Alexandria database"}, "ground_state": {"method": "r²SCAN", "program": "dft", "energy_above_hull_meV_per_atom": 0, "magnetic_order": "none"}, "notes_on_the_results": {"notes": ["Without the coupling, neither edge is a threefold level that lies clear of the other bands, so no split-off energy is given."]}, "run_times": {"this_property": ["r²SCAN+SOC single point with band energies (18 atoms, 48 k-points, with a search for the band edges over many further k-points): 12 s on 16 vCPUs (AMD EPYC)."]}}